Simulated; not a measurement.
{"material": "amorphous Al₆₈Ba₃₂ oxide", "family": "silicate glasses and oxynitrides", "design": {"base": "Al", "second": "Ba", "second_percent": 32, "third": null, "third_percent": 0, "fourth": null, "fourth_percent": 0, "nitrogen": 0}, "nominal_atomic_percent": {"Al": 29.06, "Ba": 13.68, "O": 57.26}, "method": "One cell of this glass, which learned potentials quenched from the melt and DFT then relaxed. One cell's values scatter about the glass's. Springs kept the hot anions from pairing. So fast a quench leaves more disorder than a real glass has, and the composition may really crystallise or unmix. VASP then calculated the cells in r²SCAN+rVV10 at one k-point, without spin. A cell counts as relaxed if no force is over 0.15 eV/Å. A learned potential proposes how the ions follow a strain or a field, and directions in which it slides are pinned. That can leave one cell's modulus a fifth too high. The moduli are Voigt's averages, an upper bound. Neighbours are counted within 1.32 times the cation's usual distance to its three nearest anions, and their means are over the cations. The mean bond length averages each kind of bond's median. The formation energy is from the elements' crystals and molecules, whose runs had their own cutoff and k-meshes, with no correction. The electrons' responses are plain r²SCAN's. The spectrum is of independent electrons on a finer mesh, with the empty bands raised by HSE06's shift. Tauc's line is fitted where α is 30,000 to 200,000 per cm, and no gap is given where it ends well below the cells' lowest transitions. The index is at 633 nm, from ε∞ in a finite field, with that spectrum's dispersion.", "check_against_measurements": {"summary": "Against measurements on dense films and bulk glasses of oxides and oxynitrides, this method's mean error, and its root-mean-square error in a change, were: density 1% low and 5% (45 cases); Young's modulus 18% low and 21% (29 cases); index 1% high and 3% (34 cases); dielectric constant κ 3% low and 37% (76 cases); Tauc gap 13% low and 23% (31 cases, and 1 with no value). Over amorphous materials of all sorts, they were 1% high and 2% for 50 bond lengths, and 1% high and 13% for 53 coordination numbers. No formation energy or thermal conductivity was compared.", "properties": {"density": {"bar": "met", "least_change_taken_as_resolved": "12%"}, "Young's modulus": {"bar": "missed, with an error in a change of 21% (23% among films), against a bar of 11% and 64% for predicting no change", "least_change_taken_as_resolved": "26%"}, "refractive index": {"bar": "missed, with an error in a change of 4.1% among films, against a bar of 3.5% and 19% for predicting no change", "least_change_taken_as_resolved": "7%"}, "dielectric constant κ": {"bar": "missed, with an error in a change of 37% (45% among films), against a bar of 15% and 90% for predicting no change", "least_change_taken_as_resolved": "45%"}, "Tauc gap": {"bar": "missed, with an error in a change of 23%, against a bar of 9% and 39% for predicting no change", "least_change_taken_as_resolved": "26%"}, "mean bond length": {"bar": "missed, with an error in a change of 2.7% among films, against a bar of 2% and 22% for predicting no change", "least_change_taken_as_resolved": "4%"}, "mean coordination number": {"bar": "missed, with an error in a change of 13% (15% among films), against a bar of 10% and 69% for predicting no change", "least_change_taken_as_resolved": "17%"}}}, "atoms_in_the_cell": {"Al": 30, "Ba": 14, "O": 59}, "density_g_per_cm3": 3.862, "youngs_modulus_gpa": 71.292, "mean_coordination": 5.045, "mean_bond_length_angstrom": 2.24, "formation_energy_ev_per_atom": -3.252, "bulk_modulus_gpa": 59.874, "shear_modulus_gpa": 27.387, "failures": [], "structure_from_the_learned_potential": {"cubic_cell_side_angstrom": 11.681, "positions_angstrom": {"Al": [[5.096, 4.497, 9.433], [7.644, 6.658, 3.382], [9.631, 6.119, 1.772], [3.389, 9.292, 9.168], [10.304, 8.77, 3.046], [3.682, 10.173, 0.48], [5.289, 4.335, 3.529], [3.601, 4.238, 6.462], [10.622, 3.248, 4.894], [9.071, 10.495, 1.576], [0.554, 5.689, 0.432], [3.148, 7.474, 6.31], [7.872, 10.821, 4.366], [5.728, 2.076, 7.3], [5.568, 7.356, 8.269], [9.367, 0.992, 11.124], [7.497, 2.403, 4.673], [6.275, 2.072, 10.391], [0.564, 3.38, 7.317], [1.388, 10.355, 7.199], [6.391, 9.305, 2.232], [10.695, 10.315, 9.485], [0.178, 5.967, 5.974], [3.209, 1.668, 0.342], [0.379, 2.785, 10.565], [0.708, 8.258, 5.15], [10.189, 8.142, 11.412], [1.231, 8.77, 11.154], [3.514, 4.467, 0.76], [6.032, 6.871, 5.389]], "Ba": [[6.734, 6.02, 0.126], [1.549, 4.357, 3.333], [10.613, 0.079, 5.585], [5.989, 0.826, 1.935], [2.937, 1.363, 8.733], [8.94, 2.641, 8.347], [7.012, 10.432, 10.13], [3.621, 7.473, 2.649], [2.851, 1.369, 4.752], [5.457, 10.213, 6.371], [9.479, 2.907, 2.002], [8.772, 8.181, 7.063], [0.657, 11.445, 1.336], [2.103, 5.848, 9.287]], "O": [[0.156, 9.141, 3.765], [9.218, 6.798, 0.211], [9.736, 0.289, 1.011], [6.302, 6.433, 7.017], [7.949, 0.842, 3.943], [5.226, 6.234, 9.551], [11.317, 4.821, 4.83], [0.6, 2.59, 8.85], [11.426, 10.275, 7.881], [7.658, 1.453, 11.305], [10.847, 2.605, 6.525], [4.484, 7.762, 5.17], [11.068, 7.526, 6.021], [7.149, 2.456, 6.391], [11.13, 5.243, 1.71], [10.405, 2.377, 11.033], [2.714, 10.619, 8.286], [0.167, 7.363, 11.492], [1.664, 6.734, 5.025], [4.268, 10.039, 10.504], [6.564, 8.777, 8.464], [4.74, 5.004, 1.936], [4.028, 8.225, 7.853], [3.853, 4.29, 10.713], [4.773, 1.649, 11.185], [11.52, 2.255, 3.724], [9.641, 8.935, 9.954], [7.495, 7.692, 4.858], [2.223, 5.694, 1.044], [8.96, 3.305, 4.476], [0.312, 5.116, 7.477], [9.496, 7.259, 3.105], [6.34, 10.296, 3.694], [6.247, 5.653, 4.144], [4.59, 1.033, 6.507], [9.244, 10.194, 3.343], [10.248, 9.19, 1.254], [3.255, 5.845, 6.982], [2.199, 9.267, 0.831], [2.169, 3.168, 6.581], [2.165, 8.265, 9.823], [3.315, 0.104, 1.161], [1.918, 8.896, 6.271], [6.215, 2.849, 3.511], [4.814, 9.469, 1.561], [3.989, 4.071, 4.74], [1.648, 1.678, 11.198], [6.686, 7.613, 2.209], [8.151, 10.526, 6.037], [6.303, 1.309, 8.799], [6.572, 3.766, 10.038], [4.714, 3.587, 7.838], [1.364, 11.646, 6.039], [0.192, 10.136, 10.8], [8.197, 5.261, 2.251], [9.576, 0.021, 9.69], [7.442, 10.23, 1.117], [0.565, 4.481, 10.898], [3.088, 2.928, 1.54]]}}, "structure_relaxed_by_dft": {"cubic_cell_side_angstrom": 11.649, "positions_angstrom": {"Al": [[5.058, 4.485, 9.398], [7.643, 6.612, 3.39], [9.602, 6.078, 1.754], [3.396, 9.27, 9.131], [10.292, 8.736, 3.012], [3.675, 10.133, 0.494], [5.271, 4.303, 3.507], [3.569, 4.218, 6.43], [10.553, 3.291, 4.9], [9.056, 10.473, 1.547], [0.559, 5.68, 0.446], [3.165, 7.438, 6.295], [7.896, 10.787, 4.356], [5.679, 2.054, 7.263], [5.573, 7.313, 8.255], [9.34, 1.002, 11.044], [7.461, 2.395, 4.668], [6.22, 2.042, 10.364], [0.544, 3.421, 7.308], [1.428, 10.318, 7.138], [6.393, 9.266, 2.226], [10.707, 10.287, 9.473], [0.178, 6.002, 5.943], [3.158, 1.646, 0.374], [0.358, 2.784, 10.539], [0.764, 8.264, 5.067], [10.154, 8.087, 11.364], [1.232, 8.755, 11.13], [3.495, 4.442, 0.76], [6.059, 6.789, 5.412]], "Ba": [[6.684, 5.971, 0.164], [1.519, 4.353, 3.343], [10.508, 0.174, 5.802], [5.947, 0.798, 1.942], [2.931, 1.363, 8.735], [8.806, 2.971, 8.348], [7.015, 10.43, 10.052], [3.636, 7.43, 2.655], [2.805, 1.369, 4.688], [5.431, 10.168, 6.332], [9.444, 2.854, 2.011], [8.805, 8.166, 7.072], [0.652, 11.34, 1.445], [2.06, 5.857, 9.271]], "O": [[0.225, 9.082, 3.638], [9.185, 6.733, 0.178], [9.731, 0.294, 0.967], [6.314, 6.324, 7.043], [7.954, 0.843, 3.95], [5.218, 6.219, 9.554], [11.231, 4.87, 4.817], [0.65, 2.626, 8.831], [11.458, 10.248, 7.876], [7.617, 1.427, 11.254], [10.756, 2.693, 6.557], [4.526, 7.699, 5.181], [11.076, 7.584, 5.959], [7.117, 2.461, 6.391], [11.109, 5.22, 1.718], [10.32, 2.427, 10.933], [2.776, 10.596, 8.2], [0.173, 7.341, 11.459], [1.683, 6.71, 4.991], [4.268, 9.996, 10.485], [6.568, 8.738, 8.409], [4.745, 4.981, 1.913], [4.037, 8.181, 7.836], [3.825, 4.269, 10.68], [4.728, 1.627, 11.18], [11.466, 2.283, 3.75], [9.664, 8.883, 9.892], [7.52, 7.612, 4.889], [2.227, 5.683, 1.058], [8.897, 3.331, 4.474], [0.274, 5.161, 7.462], [9.463, 7.233, 3.076], [6.369, 10.249, 3.69], [6.245, 5.6, 4.137], [4.555, 1.036, 6.428], [9.259, 10.177, 3.319], [10.205, 9.146, 1.22], [3.229, 5.816, 6.977], [2.212, 9.203, 0.842], [2.118, 3.183, 6.521], [2.139, 8.275, 9.767], [3.279, 0.084, 1.191], [1.976, 8.874, 6.208], [6.181, 2.808, 3.5], [4.806, 9.463, 1.595], [3.969, 4.061, 4.712], [1.592, 1.668, 11.212], [6.665, 7.571, 2.228], [8.157, 10.478, 6.03], [6.198, 1.281, 8.772], [6.54, 3.738, 9.988], [4.672, 3.566, 7.809], [1.328, 11.566, 5.935], [0.226, 10.147, 10.795], [8.171, 5.218, 2.241], [9.558, 11.643, 9.641], [7.426, 10.19, 1.098], [0.573, 4.473, 10.882], [3.078, 2.915, 1.565]]}}, "run_times": ["melt and quench on the learned potential PET-MAD-S 1.6 (with VASP's single points, to correct its pressure), 6 runs (98 to 103 atoms): 4,924 to 9,856 s each on 4 vCPUs (AMD EPYC).", "r²SCAN+rVV10 relaxation in VASP, 6 runs (98 to 103 atoms): 265 to 1,758 s each on 16 vCPUs (AMD EPYC, Intel Xeon).", "r²SCAN response to a field in VASP, 4 runs (103 atoms): 890 to 1,700 s each on 16 vCPUs (AMD EPYC, Intel Xeon).", "r²SCAN+rVV10 force constants in VASP, 4 runs (103 atoms): 509 to 1,014 s each on 16 vCPUs (AMD EPYC, Intel Xeon).", "r²SCAN+rVV10 elastic constants in VASP, 6 runs (98 to 103 atoms): 784 to 1,134 s each on 16 vCPUs (AMD EPYC, Intel Xeon).", "HSE06 levels in VASP, 4 runs (103 atoms): 227 to 502 s each on 16 vCPUs (AMD EPYC).", "r²SCAN optical spectrum in VASP, 4 runs (103 atoms): 512 to 1,144 s each on 16 vCPUs (AMD EPYC)."]}